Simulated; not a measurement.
{"formula": "PtCrHfO6", "space_group": "P4_2nm", "property": "Bader charges", "method": {"name": "r²SCAN, with Bader's analysis of the density", "program": "our DFT code", "known_error": "In our tests on over 100 crystals, our DFT code's and VASP's mean charges of an element differed by 0.01 e in the median, and by about 0.3 e at most, in perchlorates, where our DFT code's match a calculation with all the electrons."}, "notes": ["A Bader charge is not an oxidation state: in a salt it's usually smaller, and in an alloy it also counts how the atoms share the space.", "Our own script averages the atoms' charges, and gives any maximum of the density on a bond between two like atoms of a non-metal or metalloid to those atoms.", "The values leave out spin–orbit coupling.", "The remaining notes are on the crystal's structure and ground state.", "r²SCAN can choose the wrong magnetic order, or give one to a crystal that really has none."], "caution": "The crystal's structure or ground state is in some doubt; see the notes after the results.", "structure": {"cell": {"a": 4.626, "c": 9.236}, "sites": [["Pt", "2a", 0, 0, 0], ["Cr", "2a", 0, 0, 0.3372], ["Hf", "2a", 0, 0, 0.6685], ["O", "4c", 0.1847, 0.1847, 0.173], ["O", "4c", 0.1955, 0.1955, 0.4951], ["O", "4c", 0.2086, 0.2086, 0.8366]], "relaxed_in": "r²SCAN", "starting_structure": "a calculated one from the Alexandria database"}, "values": {"mean_charges_e": {"Pt": 1.73, "Cr": 2.07, "Hf": 2.74, "O": -1.09}, "mean_basin_volumes_Å3": {"Pt": 12.4, "Cr": 7.0, "Hf": 9.8, "O": 11.6}}, "ground_state": {"method": "r²SCAN", "program": "our DFT code", "energy_above_hull_meV_per_atom": 82, "magnetic_order": "ferromagnetic"}, "notes_on_the_results": {"notes": ["The remaining notes are on the crystal's structure and ground state.", "Without a U, the gap in r²SCAN of a compound with moments on an open d shell can be several times too narrow."]}, "run_times": {"this_property": ["Our DFT code, r²SCAN single point with Bader charges (18 atoms, 256 k-points, spin-polarised): 35 s on 16 vCPUs (AMD EPYC)."]}}